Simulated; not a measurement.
{"formula": "RbSb4F13", "space_group": "I4/m", "property": "Seebeck coefficient against doping and temperature", "of": {"carriers": "holes"}, "method": {"name": "Boltzmann equation at a constant relaxation time, on HSE06's bands with spin–orbit coupling, as our own script fitted them to its levels and r²SCAN's", "program": "The DFT code and BoltzTraP2 26.3.1", "known_error": "In our only tests with gaps over 1 eV in r²SCAN, on three oxides and TiCoSb, whose gaps reach 2.2 eV, it fell short of all 14 measured coefficients, typically by a third."}, "notes": ["BoltzTraP2 interpolated the bands from 84 k-points that symmetry leaves distinct, and misses further points near the edges by about 1 meV.", "Each mass is that of one parabolic band with as many holes and the same conductivity or Seebeck coefficient.", "The values without an axis are for grains of all orientations side by side.", "While one sign of carrier conducts, the coefficient depends on how the relaxation time changes with energy, and not on its length. The second set of values has scattering in proportion to the density of states, which in doped crystals missed measurements by more, nearly always falling short, and sometimes had the wrong sign.", "Doping only moves the Fermi level in the static crystal's bands, which is crude at 10²¹ per cm³. Phonon drag and polarons are left out, and whether the crystal can be so doped or so heated isn't calculated.", "The remaining notes are on the crystal's structure and ground state.", "The gap of a halide in r²SCAN+rVV10 is typically 25 to 35% too narrow, by our tests."], "caution": "Some of these results are doubtful; see the notes after them.", "values": {"net_doping_per_cm3": [1e+18, 1e+19, 1e+20, 1e+21], "seebeck_coefficient_microvolt_per_K": {"300 K": [733, 535, 337, 145], "600 K": [806, 608, 410, 215], "900 K": [846, 648, 450, 253]}, "seebeck_coefficient_with_scattering_by_density_of_states_microvolt_per_K": {"300 K": [691, 493, 296, 110], "600 K": [783, 586, 388, 199], "900 K": [864, 666, 469, 280]}, "seebeck_coefficient_by_axis_microvolt_per_K": {"a": {"300 K": [733, 535, 337, 146], "600 K": [814, 616, 418, 225], "900 K": [856, 658, 460, 264]}, "c": {"300 K": [733, 535, 337, 141], "600 K": [791, 592, 394, 196], "900 K": [824, 626, 427, 229]}}, "conductivity_over_relaxation_time_1e18_per_ohm_m_s": {"300 K": [0.0039, 0.039, 0.38, 3.3], "600 K": [0.0026, 0.026, 0.26, 2.4], "900 K": [0.002, 0.02, 0.2, 1.9]}, "conductivity_over_relaxation_time_by_axis_1e18_per_ohm_m_s": {"a": {"300 K": [0.0037, 0.037, 0.37, 3.2], "600 K": [0.0026, 0.026, 0.25, 2.4], "900 K": [0.0021, 0.021, 0.21, 2.0]}, "c": {"300 K": [0.0042, 0.042, 0.42, 3.7], "600 K": [0.0027, 0.027, 0.26, 2.4], "900 K": [0.0019, 0.019, 0.19, 1.7]}}, "fermi_level_below_the_valence_band_top_eV": {"300 K": [-0.17, -0.11, -0.05, 0.02], "600 K": [-0.39, -0.27, -0.15, -0.02], "900 K": [-0.63, -0.45, -0.27, -0.08]}, "conductivity_mass_in_electron_masses": {"300 K": [7.2, 7.2, 7.3, 8.5], "600 K": [11, 11, 11, 12], "900 K": [14, 14, 14, 15]}, "seebeck_mass_in_electron_masses": {"300 K": [6.4, 6.4, 6.3, 5.8], "600 K": [5.6, 5.6, 5.6, 5.5], "900 K": [5.1, 5.1, 5.1, 5.0]}, "highest_power_factor_over_relaxation_time_1e10_W_per_m_K2_s": {"300 K": 7.3, "600 K": 11, "900 K": 12}, "doping_at_that_power_factor_per_cm3": {"300 K": 6e+20, "600 K": 1e+21, "900 K": 1e+21}, "seebeck_coefficient_at_that_power_factor_microvolt_per_K": {"300 K": 182, "600 K": 215, "900 K": 253}, "gap_of_these_bands_eV": 6.05}, "structure": {"cell": {"a": 9.95, "c": 5.753}, "sites": [["Rb", "2a", 0, 0, 0], ["Sb", "8h", 0.2233, 0.4976, 0], ["F", "2b", 0, 0, 0.5], ["F", "8h", 0.0654, 0.6178, 0], ["F", "16i", 0.1151, 0.2087, 0.2596]], "relaxed_in": "r²SCAN+rVV10", "starting_structure": "a calculated one from the Materials Cloud three-dimensional crystals database, as copied in the data set Massive Atomic Diversity"}, "ground_state": {"method": "r²SCAN+rVV10", "program": "dft", "energy_above_hull_meV_per_atom": 71, "magnetic_order": "none"}, "notes_on_the_results": {"notes": ["The holes are so heavy that they may hop rather than move in bands, which the calculation assumes.", "The bands are r²SCAN's, corrected by a fit to HSE06's own levels at 36 k-points. Near the edges the fit misses a point that is left out of it by about 4 meV, on average.", "The bands have a gap of 6.05 eV, against a gap of 5.18 eV in r²SCAN with spin–orbit coupling.", "Within 0.3 eV of their top, the valence bands have maxima at the zone-boundary point k = (0.5, 0.5, 0.5) (2 valleys) and at a point near k = (0, 0, 0.42) (2 valleys, 0.13 eV lower). Here k is in the reciprocal axes of the conventional cell. Valleys with a barrier of under 15 meV between them count as one.", "The highest power factor is sought among the dopings of 10¹⁷ to 10²¹ per cm³ that give the coefficient the carriers' own sign, and leave the Fermi level within 0.5 eV of the gap. At 600 and 900 K it is still rising at one of those limits.", "The remaining notes are on the crystal's structure and ground state.", "The crystal lies 71 meV per atom above another structure of this formula, one built by analogy with a form of KSb₄F₁₃, in space group I-4."]}, "run_times": {"this_property": ["r²SCAN single point, 2 runs (18 atoms): 6 s (32 k-points) and 16 s (160 k-points) on 4 vCPUs.", "r²SCAN single point with band energies, 3 runs (18 atoms, 32 k-points): from 9 s (bands at 25 k-points) to 28 s (bands at 30 k-points) on 4 vCPUs, summing to 58 s.", "r²SCAN+SOC single point with band energies, 3 runs (18 atoms, 32 k-points): from 10 s (bands at 6 k-points) to 50 s (bands at 93 k-points) on 16 vCPUs (AMD EPYC), summing to 83 s.", "Gaussian-process model of a hybrid's correction to the bands, 3 runs: 1 to 2 s each on 4 vCPUs (AMD EPYC), summing to 4 s.", "HSE06+SOC single point with band energies, 4 runs (18 atoms, 3×3×3 k-mesh, light settings): from 46 s (bands at 6 k-points) to 57 s (bands at 9 k-points) on 32 vCPUs (AMD EPYC), summing to 3.4 min.", "BoltzTraP2, band interpolation and Boltzmann transport (18 atoms, 10 bands, 84 irreducible k-points): 4 s on 4 vCPUs (AMD EPYC).", "BoltzTraP2, band interpolation and search for valleys (18 atoms, 10 bands, 84 irreducible k-points): 2 s on 4 vCPUs (AMD EPYC).", "Together these used 2.3 vCPU-hours."]}}